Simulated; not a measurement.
{"formula": "Si3N4", "space_group": "P31c", "property": "surface energy and band edges", "of": {"face": "(0 0 0 1)", "terminations": ["3 N, with 3 Si at 0.22 Å beneath it as cut", "3 N, with Si3N at 0.11 Å beneath it as cut"]}, "method": {"name": "r²SCAN on a slab, with HSE06 for the band edges that are marked so", "program": "dft", "known_error": "In our tests on ten faces, ionisation energies were on average 0.4 eV off in HSE06 and 0.8 in r²SCAN, and up to 1.1 and 1.7 too low (MgO), and seven faces' affinities 0.3 and 0.4 eV off on average, and up to 0.9 and 1.2; the surface energy is untested."}, "notes": ["The band edges are the crystal's own, and leave out the face's states in the gap, which either side may hold.", "The cut breaks 11.5 Si–N (1.74 to 1.75 Å) bonds per nm², for the two new faces together.", "The slab's two sides differ, so its energy and stress are their means, and any pair of numbers is in the order of the terminations.", "The slab is bare and stoichiometric. A learned potential (PET-OMat) chose its cut and starting positions, from which r²SCAN relaxed it, with its middle held. A reconstruction may have been missed.", "The remaining notes are on the crystal's structure and ground state.", "The gap in r²SCAN is typically 20 to 30% too narrow, by our tests."], "caution": "Some of these results are doubtful; see the notes after them.", "structure": {"cell": {"a": 7.752, "c": 5.619}, "sites": [["Si", "6c", 0.082, 0.5125, 0], ["Si", "6c", 0.0863, 0.8328, 0.2922], ["N", "2a", 0, 0, 0.2928], ["N", "2b", "1/3", "2/3", 0.9445], ["N", "6c", 0.0034, 0.6852, 0.0386], ["N", "6c", 0.0455, 0.3902, 0.2727]], "relaxed_in": "r²SCAN", "starting_structure": "a calculated one from the Materials Project", "slab": {"atoms": 84, "thickness_A": 16.9, "surface_cell": {"a": 7.75, "b": 7.75, "gamma": 120.0}}}, "values": {"mean_surface_energy_J_per_m2": 2.74, "ionisation_energy_eV": [7.17, 6.88], "electron_affinity_eV": [1.83, 1.54], "ionisation_energy_hse06_eV": [7.78, 7.5], "electron_affinity_hse06_eV": [1.65, 1.37], "filled_surface_states_above_valence_top_eV": 0.43, "empty_surface_states_below_conduction_bottom_eV": 1.7, "mean_tensile_surface_stress_averaged_over_directions_N_per_m": -0.5, "outer_atoms_move_out_from_slab_middle_A": [{"N": 0.04}, {"N": 0.02}]}, "measured": ["Measured on Si3N4 (amorphous): electron affinity 2 eV.", "Measured on Si3N4 (amorphous): electron affinity 2.1 eV.", "Measured on Si3N4 (phase not stated): mean surface energy 1.8 J/m² (powder, clean, not oxidised).", "Measured on Si3N4 (phase not stated): mean surface energy 1.8 J/m² (clean powder)."], "ground_state": {"method": "r²SCAN", "program": "dft", "energy_above_hull_meV_per_atom": 0, "magnetic_order": "none"}, "notes_on_the_results": {"notes": ["Those states suggest that broken Si–N bonds are left dangling, and a face that rebonds can have a far lower energy and other band edges."]}, "run_times": {"this_property": ["The learned potential PET-OMat, first guess at the structure, which DFT may not use (28 atoms): 17 s on 4 vCPUs (AMD EPYC).", "The learned potential PET-OMat, screening and relaxations of candidate slabs, 5 runs: from 1.8 min (at most 128 atoms, 1 face) to 6.4 min (at most 128 atoms, 8 faces) on 16 vCPUs, summing to 20 min.", "r²SCAN single point, 18 runs: from 16 s (84 atoms, 9 k-points, cell with vacuum) to 24 min (140 atoms, 42 k-points, cell with vacuum) on 16 vCPUs, summing to 66 min.", "r²SCAN single point, 6 runs: from 11 s (28 atoms, 135 k-points) to 26 s (28 atoms, 48 k-points) on 4 vCPUs (AMD EPYC), summing to 1.7 min.", "r²SCAN relaxation in a fixed cell, 7 runs (cell with vacuum): from 66 s (56 atoms, 9 k-points, 5 steps) to 15 min (84 atoms, 35 k-points, 6 steps) on 16 vCPUs, summing to 37 min.", "r²SCAN single point with band energies, 3 runs (cell with vacuum): from 86 s (84 atoms, 9 k-points, bands at 8 k-points) to 9.7 min (84 atoms, 70 k-points, bands at 29 k-points) on 16 vCPUs, summing to 17 min.", "r²SCAN single point with band energies, 2 runs (28 atoms, bands at 1 k-point): 7 s (24 k-points) and 9 s (36 k-points) on 4 vCPUs (AMD EPYC).", "HSE06 single point with band energies (28 atoms, 24 k-points, bands at 1 k-point): 43 s on 16 vCPUs (AMD EPYC).", "HSE06 single point, 3 runs (cell with vacuum): from 1.8 min (56 atoms, 4 k-points) to 23 min (84 atoms, 6 k-points) on 16 vCPUs, summing to 33 min.", "Together these used 47 vCPU-hours.", "These runs were for 4 cuts of its faces together."]}}